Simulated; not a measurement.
{"formula": "CsPbBr3", "space_group": "Pnma", "property": "lattice thermal conductivity", "of": {"temperature_K": 300}, "method": {"name": "the phonons' Boltzmann equation with three-phonon, four-phonon and isotope scattering, and wave-like tunnelling between branches, on forces from r²SCAN+rVV10", "program": "The DFT code, phono3py 4.13 and FourPhonon 1.3, with our own scripts for the force constants", "known_error": "In our tests near 300 K, some in PBEsol, crystals that were too anharmonic for this method or had imaginary modes came out at 0.3 to 4 times the measured value."}, "notes": ["An element's sites are numbered in the order in which the structure lists them.", "Wavevectors q are in the reciprocal axes of the conventional cell.", "The vibrations are calculated without spin–orbit coupling, which can shift them with such heavy atoms.", "The remaining notes are on the crystal's structure and ground state.", "A real form can lie above another if it is made at high pressure or temperature. DFT can also misrank two forms, as r²SCAN puts rutile above anatase, and hcp Co above bcc.", "Without spin–orbit coupling, the gap in r²SCAN+rVV10 of a halide of Tl or Pb is typically about 10% too narrow.", "With spin–orbit coupling a gap in r²SCAN+rVV10 is usually too narrow, so it needn't be nearer the real one than the gap without."], "caution": "Some of these results are doubtful; see the notes after them.", "values": {"conductivity_W_per_m_K": null}, "structure": {"cell": {"a": 8.435, "b": 11.732, "c": 7.909}, "sites": [["Cs", "4c", 0.0725, 0.25, 0.4746], ["Pb", "4a", 0, 0, 0], ["Br", "4c", 0.4957, 0.25, 0.5696], ["Br", "8d", 0.196, 0.5361, 0.6892]], "relaxed_in": "r²SCAN+rVV10", "starting_structure": "a measured one from the Crystallography Open Database"}, "measured": ["The measured thermal conductivity of the lattice is 0.43 W/(m K), at room temperature, by scanning thermal microscopy, on a film of large crystals (quoted by Haeger et al., 2020).", "Defects scatter too, so a real sample's value tends to lie below a perfect crystal's."], "ground_state": {"method": "r²SCAN+rVV10", "program": "dft", "energy_above_hull_meV_per_atom": 14, "magnetic_order": "none"}, "notes_on_the_results": {"notes": ["The conductivity isn't settled, since in displacements as large as thermal motion's at 300 K the cubic forces are 33.7% of the harmonic ones, and we trust force constants of the lattice at rest only up to 30%. The fitted force constants give no imaginary phonon.", "Its phonons' widths are on average 19.6% of their frequencies, counting none as over 100%, where we trust this perturbation theory only up to 8%. Without four-phonon scattering, whose calculated rates are unsure once they are so high, the mean width would be 12.9%. The solution itself came to 0.34 W/(m K), as a mean over directions. That and the figures below may be far off, and count as no values. In our tests, crystals that were too anharmonic mostly came out at 0.4 to 0.9 times their measured conductivities, but CuI at 4 times. The force constants were fitted to the forces in 70 randomly displaced supercells, with Born charges found by perturbation theory with r²SCAN.", "By direction, the solution came to 0.37 W/(m K) along a, 0.36 along b and 0.30 along c.", "The heat capacity is 1.05 MJ/(m³ K). In displacements as large as classical thermal motion's, the cubic forces are 34% of the harmonic ones. The strongest bonds set that figure, which says little of a loosely held atom. Over all the modes, most of which carry little heat, the phonons' widths are on average 19.6% of their frequencies, and would be 12.9% without four-phonon scattering. Four-phonon collisions make 25% of the scattering of those that carry the heat.", "Half of the heat is carried by phonons below 77 cm⁻¹, and nine tenths below 115, in a spectrum that reaches 158. Half is carried by free paths of over 0.94 nm, in modes that hold 5.9% of the heat capacity. Half is carried by phonons that are faster than 1.3 km/s, and half by those that live longer than 0.55 ps. These medians follow whichever modes still carry the heat, so more scattering can raise them.", "By frequency, in steps of 20 cm⁻¹ from zero, the shares of the heat are 26, 13, 8, 4, 22, 22 and 5%, with 1% above 140. By branch, counted from the lowest at each wavevector, the first 6 carry 10, 8, 8, 1, 1 and 1%, and the other 54 together 70%.", "These are the 8 modes with the largest shares of the heat on this mesh of 315 wavevectors, each with its number of equivalent wavevectors, its frequency, speed and lifetime, and their joint share: branch 3 at q = (1/7, 0, 0), ×2, 14 cm⁻¹, 2.4 km/s, 7.8 ps, 2.0%; branch 1 at q = (1/7, 0, 1/9), ×4, 6 cm⁻¹, 1.4 km/s, 10 ps, 1.5%; branch 1 at q = (1/7, 0, 0), ×2, 7 cm⁻¹, 1.2 km/s, 22 ps, 1.4%; branch 1 at q = (1/7, 1/5, 1/9), ×8, 8 cm⁻¹, 1.3 km/s, 6.2 ps, 1.4%; branch 2 at q = (1/7, 0, 1/9), ×4, 9 cm⁻¹, 1.1 km/s, 12 ps, 1.2%; branch 2 at q = (0, 1/5, 0), ×2, 6 cm⁻¹, 1.1 km/s, 19 ps, 1.2%; branch 3 at q = (1/7, 1/5, 0), ×4, 20 cm⁻¹, 2.3 km/s, 2.9 ps, 1.1%; branch 2 at q = (0, 1/5, 1/9), ×4, 10 cm⁻¹, 1.3 km/s, 7.5 ps, 0.9%. The modes nearest Γ also stand for the longer waves that the mesh misses, so their shares, and those of the lowest frequencies, depend on the mesh. The four-phonon rates are sampled at random, so the lifetime and share of a mode that is scattered mostly that way can be far off.", "It would be 16% higher without four-phonon scattering, the same with one isotope of each element, and 1% lower by relaxation times, which treat every collision as resisting the flow. Tunnelling between modes gives 58% of it, or 0.20 W/(m K), which is left out of the shares of the heat above. Our own correction for the longest sound waves, which phono3py's mesh samples poorly, gives 3% of the conductivity. In grains of 100 nm, whose walls scatter every phonon, it is 0.34 W/(m K), or 100% as much. That includes 0.20 W/(m K) of tunnelling, which was calculated again with the walls' scattering added to the modes' widths. Of the heat in those grains, tunnelling aside, half is carried below 81 cm⁻¹ and nine tenths below 115, and the lowest three branches carry 24%. With tunnelling, the conductivity within such a grain is 0.36 W/(m K) along a, 0.36 along b and 0.30 along c. Tunnelling isn't calculated again for the mean values without four-phonon scattering and with one isotope of each element, but is held at 0.20 W/(m K).", "By the fitted force constants, the lowest optical mode at Γ is 23 cm⁻¹, moving the atoms mostly along c, with 52% of its kinetic energy on Pb and 39% on Br (36% on Br2); and the lowest mode of the waves that double the cell, at q = (0, 1/2, 1/2), is 9 cm⁻¹, with 52% of its kinetic energy on Br (34% on Br1 and 18% on Br2), 38% on Cs and 11% on Pb. Under 40 cm⁻¹ the fit can be off by tens of cm⁻¹, and can hide a weak instability. A mode can be low because its atoms are heavy, so these shares needn't show which atom is held most loosely.", "At 300 K its phonons are strongly damped. Heat then also shifts their frequencies, which is left out, and can change the value by a third or more.", "In its harmonic spectrum, by frozen waves, a mode at Γ or on the zone's boundary is too soft, beside the calculation's noise, to be sure of its frequency or that it's real.", "The remaining notes are on the crystal's structure and ground state.", "The crystal lies 14 meV per atom above another structure of this formula, one from the Materials Project in space group Pnma too but with its atoms arranged differently."]}, "run_times": {"this_property": ["Drawing of randomly displaced supercells: 2 s on 4 vCPUs (AMD EPYC).", "r²SCAN+rVV10 single point, 74 runs: from 10 s (60 atoms, 2 k-points) to 44 s (80 atoms, 4 k-points) on 16 vCPUs (AMD EPYC), summing to 28 min.", "r²SCAN DFPT permittivity and Born charges with their ground state (20 atoms, 24 k-points, further k-points of its own for the field's response): 7 s on one H100 GPU.", "phono3py and FourPhonon, phonon Boltzmann transport with three-phonon scattering and randomly sampled four-phonon processes, after a fit of force constants to given forces (20 atoms, 315 three-phonon q-points): 7.5 min on 16 vCPUs (AMD EPYC).", "Together these used 9.6 vCPU-hours and 7 s of an H100."]}}